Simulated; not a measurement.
{"formula": "Mn2HfWO8", "space_group": "Cmmm", "property": "magnetic ground state among collinear orders", "method": {"name": "r²SCAN+U (U = 1.7 eV on Mn and 3 eV on W)", "program": "dft", "known_error": "On oxides and halides with a U in our tests, it told rightly whether a magnet has a net moment or is an antiferromagnet in 158 of 184, missed measured ordered moments by 0.3 μB on average, and gave an order to 10 of 11 that really have none. Its competing phases and elements may have used one too. Put on one zero, their energies agreed within 0.13 meV per atom in nine of ten, but about one magnetic run in fifty ended in another state."}, "notes": ["The moments are spins alone, and a site's is that within a sphere whose radius is about 0.4 of its atom's shortest bond.", "The values with spin–orbit coupling rest on a further run, with no atom moved and the spins started along c. All the others leave it out.", "In our tests on oxides, the gap in r²SCAN with a U missed measured ones by 0.5 eV on average, and was about as often too wide as too narrow."], "caution": "Some of these results are doubtful; see the notes after them.", "structure": {"cell": {"a": 6.509, "b": 7.029, "c": 6.022}, "sites": [["Mn", "4k", 0, 0, 0.2491], ["Hf", "2b", 0.5, 0, 0], ["W", "2c", 0.5, 0, 0.5], ["O", "4g", 0.1848, 0, 0], ["O", "4h", 0.1973, 0, 0.5], ["O", "8n", 0, 0.3162, 0.2687]], "relaxed_in": "r²SCAN+U (U = 1.7 eV on Mn and 3 eV on W)", "starting_structure": "a calculated one from the Alexandria database"}, "values": {"magnetic_order": "antiferromagnetic", "kind_of_order_is_decided_in_this_method": true, "net_moment_μB_per_formula_unit": 0.0, "site_moments_μB": {"Mn": [3.36, -3.36]}, "with_spin_orbit": {"sizes_of_spin_moments_μB": {"Mn": 3.35}}, "without_it_on_the_same_k_points": {"sizes_of_spin_moments_μB": {"Mn": 3.36}}, "list_of_orders": [{"order": "the ground state's order (spins opposed in all of the Mn–Mn pairs at 3.00 Å, all at 3.02 Å and half at 4.80 Å)", "energy_meV_per_magnetic_atom": -43}, {"order": "spins opposed in all of the Mn–Mn pairs at 3.00 Å, all at 3.02 Å and none at 4.80 Å", "energy_meV_per_magnetic_atom": -38}, {"order": "spins opposed in all of the Mn–Mn pairs at 3.00 Å, all at 3.02 Å and all at 4.80 Å", "energy_meV_per_magnetic_atom": -38}, {"order": "spins opposed in all of the Mn–Mn pairs at 3.00 Å, none at 3.02 Å and half at 4.80 Å", "energy_meV_per_magnetic_atom": -34}, {"order": "parallel spins", "energy_meV_per_magnetic_atom": 0}]}, "ground_state": {"method": "r²SCAN+U", "program": "dft", "energy_above_hull_meV_per_atom": 52}, "notes_on_the_results": {"notes": ["By their coarse meshes of k-points, the list's energies can be several meV off.", "Spins are opposed in all of the Mn–Mn pairs at 3.00 Å and in all at 3.02 Å. The spins form alternating (112) layers, 2.5 Å apart.", "This is the lowest state found from 12 collinear starts. The list's distances and energies, per Mn, are from rougher runs with fewer k-points, on the structure relaxed from parallel spins. With the two compared states relaxed and with the full k-points, this state lies 44 meV per Mn below parallel spins. The list leaves out further states, from −25 up.", "The electrons with a U may settle in several states, and this is the lowest that a search found in this cell."]}}